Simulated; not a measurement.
{"formula": "C24H26N4", "space_group": "P-1", "property": "band gap", "method": {"name": "HSE06, without phonons or spin–orbit coupling, but for the values that name the coupling", "program": "dft", "known_error": ""}, "notes": ["HSE06's band edges were sought on its k-mesh, at points where the ground state's bands lie at or near their edges, and where its own levels pointed to a narrower gap. So a place that symmetry doesn't fix is usually taken from those bands, and is only rough.", "Coordinates of k are in the reciprocal axes of the conventional cell."], "values": {"band_gap_eV": 3.44, "gap_type": "indirect, but nearly direct", "valence_top_at": "near k = (−0.44, 0.27, 0.01)", "conduction_bottom_at": "zone-boundary point k = (0.5, 0, 0)", "least_direct_gap_eV": 3.46, "least_direct_gap_at": "zone-boundary point k = (0.5, 0, 0)", "band_gap_with_spin_orbit_eV": 3.44}, "structure": {"cell": {"a": 7.476, "b": 7.639, "c": 9.391, "alpha": 101.61, "beta": 110.32, "gamma": 95.86}, "sites": [["C", "2i", -0.0003, -0.0017, 0.2073], ["C", "2i", 0.0494, 0.1732, 0.1974], ["C", "2i", 0.0941, 0.3584, 0.7651], ["C", "2i", 0.1014, 0.9457, 0.3451], ["C", "2i", 0.1734, 0.7269, 0.5017], ["C", "2i", 0.2473, 0.0826, 0.4663], ["C", "2i", 0.2815, 0.2539, 0.4437], ["C", "2i", 0.3232, 0.6071, 0.177], ["C", "2i", 0.3772, 0.7227, 0.1222], ["C", "2i", 0.4395, 0.8613, 0.0603], ["C", "2i", 0.4529, 0.0447, 0.1321], ["C", "2i", 0.4873, 0.8184, 0.9269], ["H", "2i", 0.0275, 0.7875, 0.9094], ["H", "2i", 0.0714, 0.3779, 0.8758], ["H", "2i", 0.1166, 0.0956, 0.8907], ["H", "2i", 0.0959, 0.4882, 0.7342], ["H", "2i", 0.1283, 0.5826, 0.4868], ["H", "2i", 0.153, 0.8046, 0.6046], ["H", "2i", 0.2357, 0.319, 0.7834], ["H", "2i", 0.2749, 0.5052, 0.2279], ["H", "2i", 0.3284, 0.7516, 0.5226], ["H", "2i", 0.3315, 0.057, 0.5772], ["H", "2i", 0.392, 0.3592, 0.5382], ["H", "2i", 0.4143, 0.0776, 0.234], ["H", "2i", 0.4788, 0.6771, 0.8716], ["N", "2i", 0.0614, 0.7755, 0.3599], ["N", "2i", 0.1878, 0.303, 0.3119]], "relaxed_in": "r²SCAN+rVV10", "starting_structure": "a measured one from the Crystallography Open Database"}, "ground_state": {"method": "r²SCAN+rVV10", "program": "dft", "energy_above_hull_meV_per_atom": 234, "band_gap_eV": 2.67, "magnetic_order": "none"}, "notes_on_the_results": {"notes": ["At their nearest, the two edges' k-points lie 0.25 Å⁻¹ apart.", "Spin–orbit coupling doesn't change the gap in r²SCAN on this structure, and so is taken not to change HSE06's.", "The remaining notes are on the crystal's structure and ground state.", "Its volume ends 7% smaller than in the measured structure from which it began. The calculation leaves out thermal and zero-point expansion."]}, "run_times": {"this_property": ["HSE06 single point with band energies (54 atoms, 3×3×3 k-mesh, bands at 10 k-points): 15 s on 32 vCPUs (AMD EPYC).", "r²SCAN single point, 2 runs (54 atoms): 8 s (3×3×3 k-mesh) and 11 s (96 k-points) on 16 vCPUs.", "r²SCAN single point with band energies, 3 runs (54 atoms, 3×3×3 k-mesh): from 12 s (bands at 15 k-points) to 35 s (bands at 108 k-points) on 16 vCPUs (Intel Xeon), summing to 71 s.", "r²SCAN+SOC single point with band energies (54 atoms, 3×3×3 k-mesh, with a search for the band edges over many further k-points): 36 s on 16 vCPUs (Intel Xeon).", "Together these used 42 vCPU-minutes.", "Of these, the runs added for a study of the band edges with spin–orbit coupling (methods run: r²SCAN, r²SCAN+SOC) used 34 vCPU-minutes.", "A calculation may also rest on runs that weren't added for it."]}}